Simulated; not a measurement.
{"formula": "SrNi5Ge3", "space_group": "Cmcm", "property": "plasma frequency and Fermi velocity", "method": {"name": "r²SCAN", "program": "The DFT code and BoltzTraP2 26.3.1", "known_error": "In our tests on 28 metals, its plasma frequencies missed the measured ones by 13% in the median and were mostly too high, most of all in the magnets Fe and FeSn, at 1.7 and 2.6 times the measured."}, "notes": ["BoltzTraP2 interpolated the bands from 949 irreducible k-points. The sums over the Fermi surface are at 300 K, without spin–orbit coupling. The plasma frequency is Drude's, unscreened. All electrons are taken to have one mean free path λ, which isn't calculated. Correlations that make electrons heavier are left out."], "values": {"plasma_frequency_eV": 2.88, "rms_fermi_velocity_1e5_m_per_s": 3.11, "resistivity_times_mean_free_path_1e-16_ohm_m2": 19.8, "lowest_plasma_frequency_eV": 2.51, "highest_plasma_frequency_eV": 3.33, "resistivity_times_mean_free_path_along_best_axis_1e-16_ohm_m2": 15.6, "resistivity_times_mean_free_path_along_worst_axis_1e-16_ohm_m2": 24.6}, "structure": {"cell": {"a": 3.762, "b": 12.085, "c": 11.847}, "sites": [["Sr", "4c", 0, 0.1674, 0.25], ["Ni", "4a", 0, 0, 0], ["Ni", "8f", 0, 0.1921, 0.5641], ["Ni", "8f", 0, 0.4485, 0.1431], ["Ge", "4c", 0, 0.8947, 0.25], ["Ge", "8f", 0, 0.38, 0.5406]], "relaxed_in": "r²SCAN", "starting_structure": "a calculated one from the Alexandria database"}, "ground_state": {"method": "r²SCAN", "program": "dft", "energy_above_hull_meV_per_atom": 0, "magnetic_order": "none"}, "notes_on_the_results": {"notes": ["The plasma frequency is 3.33 eV along a, 2.73 along c and 2.51 along b, with a root mean square of 2.88. On their own k-mesh, these sums have 0.49 states per eV and atom at the Fermi level.", "The resistivity times λ is 15.6 × 10⁻¹⁶ Ω m² along a, 21.2 along c and 24.6 along b, with a harmonic mean of 19.8."]}, "run_times": {"this_property": ["r²SCAN single point with band energies, 8 runs (18 atoms, 192 k-points): from 16 s (bands at 66 k-points) to 56 s (bands at 320 k-points) on 16 vCPUs, summing to 5.3 min.", "BoltzTraP2, band interpolation and Boltzmann transport, 4 runs (18 atoms, 8 bands): from 3 s (66 irreducible k-points) to 7 s (949 irreducible k-points) on 4 vCPUs (AMD EPYC), summing to 17 s.", "Together these used 86 vCPU-minutes."]}}